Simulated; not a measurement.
{"formula": "BaFe(BO3)2", "space_group": "P-1", "property": "magnetic ordering temperature, exchange couplings and magnons", "method": {"name": "r²SCAN+U (U = 2.5 eV on Fe) fit to collinear orders' energies, with a classical Monte Carlo", "program": "The DFT code and UppASD 6.0.2", "known_error": "On oxides and fluorides with a U it was mostly too low, and came within a quarter of the measured ordering temperature for 7 of 9 in our first test but only 1 of 11 in a second, where it gave 0.1 to 2 times the measured one, and it was far too high for a ferromagnetic iodide."}, "notes": ["These values belong to the calculated collinear order, which may well not be the real one, and another order would have others.", "The couplings are from the energies of collinear orders, with the relaxed crystal held. 21 runs were made, in cells of up to 40 atoms. The k-meshes have 36 to 72 points.", "The magnons are from linear spin-wave theory without anisotropy.", "The Curie–Weiss temperature is much rougher than an ordering temperature, and can have the wrong sign where couplings compete.", "A coupling's neighbours are the number of such pairs that an atom of its first site has, on average.", "With the same couplings, quantum spins S would have mean-field and Curie–Weiss temperatures (S + 1)/S times as large as these classical ones.", "With a U the couplings and magnons may still be too strong. Classical spins order too low, which can hide that in the temperature.", "The remaining notes are on the crystal's structure and ground state.", "In our tests on oxides, the gap in r²SCAN with a U missed measured ones by 0.5 eV on average, and was about as often too wide as too narrow.", "r²SCAN+U can choose the wrong magnetic order, or give one to a crystal that really has none."], "caution": "Some of these results are doubtful; see the notes after them.", "structure": {"cell": {"a": 4.835, "b": 4.971, "c": 6.354, "alpha": 91.69, "beta": 111.01, "gamma": 118.51}, "sites": [["Ba", "1a", 0, 0, 0], ["Fe", "1g", 0, 0.5, 0.5], ["B", "2i", 0.4562, 0.2353, 0.6834], ["O", "2i", 0.227, 0.3185, 0.6993], ["O", "2i", 0.2356, 0.5265, 0.3121], ["O", "2i", 0.3978, 0.9462, 0.7082]], "relaxed_in": "r²SCAN+U (U = 2.5 eV on Fe)", "starting_structure": "a calculated one from the Alexandria database"}, "values": {"neel_temperature_K": 78, "mean_field_temperature_K": 131, "curie_weiss_temperature_K": -35, "model_keeps_the_order": true, "magnon_bandwidth_meV": 23, "fastest_magnon_speed_km_per_s": 7.5, "slowest_magnon_speed_km_per_s": 1.4, "mean_spins_with_what_they_induce_μB": {"Fe": 4.0}, "chief_couplings": [{"pair": "Fe–Fe", "distance_Å": 4.84, "neighbours": 2, "spins": "parallel", "J_meV": 5.74}, {"pair": "Fe–Fe", "distance_Å": 4.97, "neighbours": 2, "spins": "opposed", "J_meV": -5.82}, {"pair": "Fe–Fe", "distance_Å": 5.01, "neighbours": 2, "spins": "opposed", "J_meV": -4.9}, {"pair": "Fe–Fe", "distance_Å": 8.18, "neighbours": 2, "spins": "parallel", "J_meV": 0.26}, {"pair": "Fe–Fe", "distance_Å": 8.74, "neighbours": 2, "spins": "parallel", "J_meV": 0.16}]}, "ground_state": {"method": "r²SCAN+U", "program": "dft", "energy_above_hull_meV_per_atom": 85, "magnetic_order": "antiferromagnetic", "kind_of_order_is_decided_in_this_method": false}, "notes_on_the_results": {"notes": ["They are fitted to E = −Σ J e·e over pairs of unit vectors, so a positive J favours parallel spins. There are 9 couplings, out to 8.7 Å, which take in those of longer bonds. Of the couplings, 4 are too small to tell from none, and taken as none. The fit has no separate term for 3 bonds within that reach. The fit misses the energies by 0.14 meV per spin, where those energies span 24 meV per spin. With only 7 of the couplings it misses by 0.25, so the others may be standing in for something else, and the results are rough.", "All of one atom's couplings add up to: Fe +33.8 meV. In such a sum each counts as positive where it favours this order. In the model, parallel spins lie 21 meV per spin above this order, with the structure held.", "In the model this order is stable against every small turn, so no spiral, canting or other order lies lower.", "In one direction its order has next to no stiffness, since its layers or chains are hardly coupled or since couplings cancel, and a lone layer or chain of such spins never quite orders. So the Monte Carlo's figure is only an estimate: the temperature at which the order spreads across the finite sample that was simulated, or across one of its layers. Whether and where the real crystal orders would depend on its anisotropy and on quantum fluctuations, which are left out.", "The remaining notes are on the crystal's structure and ground state.", "The crystal's relaxation began in space group R-3 with 10 atoms in the primitive cell, and didn't keep that symmetry.", "The magnetic order is undecided, since the states that were compared may fill their orbitals differently.", "Against the structure on which the magnetic orders were first compared, the lowest one's relaxation strains the crystal by up to 3.3% and shifts atoms by up to 0.12 Å."]}, "run_times": {"this_property": ["r²SCAN+U single point, 21 runs (spin-polarised): from 11 s (20 atoms, 72 k-points) to 44 s (40 atoms, 45 k-points) on 16 vCPUs (AMD EPYC), summing to 10 min.", "UppASD, classical Heisenberg Monte Carlo temperature scan with the model's ground state and spin waves (2 spins and 10 couplings per cell, supercells of some thousands of spins): 29 s on 16 vCPUs (AMD EPYC).", "Together these used 2.9 vCPU-hours."]}}